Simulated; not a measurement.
{"formula": "K2Se", "space_group": "Fm-3m", "property": "band gap under pressure", "method": {"name": "r²SCAN+rVV10, from cells of slightly less and more volume with the shape and atoms relaxed, at 0 K", "program": "dft", "known_error": "In our tests of r²SCAN on nine mostly stiff crystals without moments, the gap's dE/d ln V was on average 1.0 eV from the measured one and its dE/dP 7 meV per GPa, though a soft crystal's error per GPa can be many times that."}, "notes": ["The remaining notes are on the crystal's structure and ground state.", "The gap in r²SCAN+rVV10 is typically 20 to 30% too narrow, by our tests."], "structure": {"cell": {"a": 7.628}, "sites": [["K", "8c", 0.25, 0.25, 0.25], ["Se", "4a", 0, 0, 0]], "relaxed_in": "r²SCAN+rVV10", "starting_structure": "a measured one from the Crystallography Open Database"}, "values": {"gap_slope_with_pressure_meV_per_GPa": 116, "gap_slope_with_log_volume_eV": -2.16, "least_direct_gap_slope_with_log_volume_eV": -3.03, "hydrostatic_bulk_modulus_GPa": 18.6}, "ground_state": {"method": "r²SCAN+rVV10", "program": "dft", "energy_above_hull_meV_per_atom": 0, "band_gap_eV": 2.49, "magnetic_order": "none"}, "notes_on_the_results": {"notes": ["With 2% less and more volume (steps of 0.02 in ln V), and the shape and atoms relaxed, the pressure changes by +0.39 and −0.36 GPa, which is a bulk modulus of 18.6 GPa.", "The r²SCAN+rVV10 gap changes by +43 meV when squeezed and by −43 meV when stretched, so dE/d ln V is −2.16 eV and dE/dP is 116.3 meV per GPa.", "The least direct gap changes by +61 meV when squeezed and by −60 meV when stretched, so its dE/d ln V is −3.03 eV and its dE/dP is 163.1 meV per GPa."]}, "run_times": {"this_property": ["r²SCAN+rVV10 relaxation in a fixed cell, 3 runs (3 atoms, 7×7×7 k-mesh, 1 step): 6 s each on 4 vCPUs (AMD EPYC), summing to 18 s.", "r²SCAN+rVV10 single point with band energies, 3 runs (3 atoms, 5×5×5 k-mesh, bands at 21 k-points): 5 to 6 s each on 4 vCPUs (AMD EPYC), summing to 17 s.", "Together these used 2.3 vCPU-minutes."]}}